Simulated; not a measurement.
{"property": "core-level binding energies and their shifts (XPS)", "surface": "bare Co(0001)", "species": "What this step leaves on the surface.", "step": "Dissociative adsorption, on bare Co(0001): Ti(NMe₂)₄ dissociates at its bond to NMe₂", "equation": "Ti(NMe₂)₄ → Ti(NMe₂)₃* + NMe₂*", "notation": "A star marks what is bound to the surface. NMe₂ is dimethylamido.", "molecules": ["Ti(NMe₂)₄, tetrakis(dimethylamido)titanium (TDMAT)"], "structure_from": "r²SCAN+rVV10 in our DFT code relaxed it, after a search with a learned potential. In that functional the step's energy is -2.31 eV, where a negative one is downhill. That doesn't show that the step occurs, and the product may have lower forms.", "series": ["Core levels after a step on several surfaces: Ti(NMe₂)₄ dissociates at its bond to NMe₂, changing the surface", "Core levels after a step on bare Co(0001): M(NMe₂)₄ dissociates at its bond to NMe₂, changing the central atom M", "Core levels after a step on bare Co(0001): TiL₄ dissociates at its bond to L, changing the ligand L", "Core levels after a step on bare Co(0001): Ti(NMe₂)₄ loses one NMe₂ after another, the first as it arrives from the gas, changing the number of ligands already lost"], "slab": "The slab was cut from the bulk crystal, with 4 atomic layers. The lowest 2 are held at the bulk's places. Here its cell has 64 Co, Ti, 8 C, 4 N and 24 H in all, on 0.84 nm², which makes 1.19 of the added species per nm².", "definition": "A binding energy is the energy that takes one electron out of that atom's core shell, with the other electrons relaxed and the nuclei held, as in the main line of an X-ray photoelectron spectrum (XPS). It counts from the Fermi level. For a shift from a gas, the clean face's work function is added. A shift is this line less the other, so that a positive one is a higher binding energy. Its initial-state part is the change in the depth of the shell's Kohn–Sham level without a hole, and its final-state part is the rest, which is negative where the hole is better screened. Satellites, multiplets and vibrations are left out.", "method": "Plane-wave PAW DFT in VASP 6.6.1, in r²SCAN, RPBE and PBEsol, all on that one structure, with a cutoff of 450 eV, real-space projectors, Gaussian smearing of 0.15 eV, a shifted 3×3 mesh, and the Coulomb kernel cut off across the vacuum. The PAW files are Co, Ti_sv, C, N_GW and H. Each energy is the difference of two self-consistent total energies, with and without the hole (ΔSCF). The hole is spherical and has no spin, and the rest of the core is frozen. The runs are spin-polarised, with a free moment. The electron goes to the Fermi level. Our own classical correction, for a charge and its mirror image with the calculated dipole, takes out the repulsion of the hole's periodic images. Charges are Bader's, from critic2, and count the hole's own. They're only a rough guide to a shift, since a hole makes its atom's basin swell, and the border between two atoms of one element moves easily. So a species' gain of Bader electrons overstates what the hole draws from the slab, most of all where its atom is bonded to the surface. A bond here is a distance within about 0.4 Å of the sum of two covalent radii.", "scale": "The calculation gives only differences, so each functional is made to match one measured line of each element, which no shift depends on: Ti 2p3/2 at 453.8 eV from the Fermi level in titanium (as given by the X-Ray Data Booklet); N 1s at 405.52 eV in NH3 gas (as given by Jana and Herbert, 2023); C 1s at 290.84 eV in CH4 gas (as given by Wang and Chong, 2025); Co 2p3/2 at 778.06 eV from the Fermi level in CoTe₂ (as given by Shelke et al., 2025).", "known_errors": "Our lab check was on faces of metals, clean and with atoms or small molecules. r²SCAN missed 19 measured shifts of the substrate's own top atoms by 0.07 eV on average, or 20% of their mean size (RPBE by 0.06 eV and PBEsol by 0.06 eV), and by 0.1 at most, and had the right sign in 15 of the 15 of 0.2 eV or more. It missed 34 binding energies by 0.20 eV on average, or 0.05% (RPBE by 0.26 eV and PBEsol by 0.27 eV), and by 0.7 at most. In a change of those from one species or surface to another it missed by 0.29 eV, or 23% of the changes' mean size. That met our own marks. It had no case like this one, with such a species on this sort of substrate, so these values' errors may be larger. A transition metal's own line in a compound is less sure: r²SCAN missed 6 measured shifts of Ti, Cr, Fe and Co between gases by 0.45 eV on average, or 18% (HSE06 by 0.30 eV). The scale of Ti and Co is set in a metallic crystal, and carries over to other materials less well. On such scales r²SCAN's binding energies of gases were off from measurements by -0.1 to +0.1 eV for Sn, -1.2 to -0.3 eV for Ti, -1.1 to -0.3 eV for Cr, +0.3 to +0.4 eV for Fe and +0.2 to +0.9 eV for Co (at most 0.3%), and no other element was tested. A distance between such a line and another element's has that error too, and shifts between like compounds should be surer. On the molecules by which we chose the PAW files, r²SCAN's shifts differed on average from those of all-electron PySCF, whose whole core relaxes, by 0.09 eV for Ti (3%; 3 molecules; 0.10 eV in the final-state part alone), 0.04 eV for N (1%; 8 molecules; 0.02 eV in the final-state part alone), 0.05 eV for C (1%; 10 molecules; 0.03 eV in the final-state part alone) and 0.04 eV for Co (5%; 2 molecules; 0.17 eV in the final-state part alone). In tests on Al, Cu or Ru, a line moved by 0.02 eV on average and 0.07 at most with the holes twice as far apart, at the same coverage (6 holes, in PBEsol); by 0.01 eV on average and 0.02 at most with a finer k-mesh (6 holes, in PBEsol); by 0.04 eV on average and 0.14 at most with a cutoff of 600 eV and exact projectors (6 holes, in r²SCAN). At the top of a tall species the holes' distance moved one by 0.11 eV. No thicker slab of a metal was tested. No shift of a surface species from a free molecule was checked against measurements, and such a one also has the error of the face's vacuum level. The lines are for this coverage, and include the field of the species in the other cells. In three PBEsol tests outside metals, a quarter of the coverage moved a line by 0.14 to 0.37 eV, or 14 to 27% of the species' change to the vacuum level. A line also depends on its structure: bonds 0.02 Å shorter moved one molecule's Hf 4f by 0.22 eV.", "substrate": {"about": "Its own lines are of a hole in a supercell of 36 atoms of the bulk crystal, at the slab's calculated lattice. The scales' crystals have lattices of their own, so even a pure metal's line can differ a little from the one that sets its scale.", "binding_energy_eV": {"Co 2p3/2": {"r²SCAN": 778.42, "RPBE": 778.29, "PBEsol": 778.35}}, "clean_face's_work_function_eV": {"r²SCAN": 5.01, "RPBE": 4.78, "PBEsol": 5.1}, "work_function_with_the_species_in_r²SCAN_eV": 3.19}, "lines": [{"line": "Ti 2p3/2", "atom": "Ti1", "which_is": "Ti in C6H18N3Ti, bonded to 3 N, and to 2 Co of the surface", "atoms_like_it_with_itself": 1, "bond_lengths_ang": {"N": [1.91, 1.93, 2.03], "surface Co": [2.51, 3.1]}, "height_over_the_clean_face's_outermost_heavy_atom_ang": 2.4, "doubt": "So cases with and without spin compare poorly.", "binding_energy_eV": {"r²SCAN": 454.63, "RPBE": 454.74, "PBEsol": 454.74}, "shifts": [{"from": "free Ti(NMe2)4's Ti bonded to 4 N", "eV": {"r²SCAN": -0.92, "RPBE": -0.88, "PBEsol": -0.46}, "initial-state_part_in_r²SCAN_eV": 2.12, "final-state_part_in_r²SCAN_eV": -3.04}], "in_r²SCAN": {"bader_charge_without_and_with_the_hole_e": [1.82, 1.44], "species'_gain_of_bader_electrons_with_the_hole": 1.17, "moment_without_and_with_the_hole_muB": [-0.24, -1.68], "correction_for_the_hole's_images_already_included_eV": 0.0}}, {"line": "N 1s", "atom": "N2", "which_is": "N in C2H6N, bonded to 2 C, and to 2 Co of the surface", "atoms_like_it_with_itself": 1, "bond_lengths_ang": {"C": [1.46, 1.46], "surface Co": [2.01, 2.02]}, "height_over_the_clean_face's_outermost_heavy_atom_ang": 1.7, "binding_energy_eV": {"r²SCAN": 397.97, "RPBE": 398.06, "PBEsol": 398.24}, "shifts": [{"from": "free Ti(NMe2)4's N bonded to 2 C and Ti", "eV": {"r²SCAN": 0.15, "RPBE": 0.07, "PBEsol": 0.35}, "initial-state_part_in_r²SCAN_eV": 2.49, "final-state_part_in_r²SCAN_eV": -2.34}], "in_r²SCAN": {"bader_charge_without_and_with_the_hole_e": [-1.17, -1.16], "species'_gain_of_bader_electrons_with_the_hole": 0.67, "correction_for_the_hole's_images_already_included_eV": -0.01}}, {"line": "C 1s", "atom": "C3", "which_is": "C in C2H6N, bonded to 3 H and N", "atoms_like_it_with_itself": 2, "bond_lengths_ang": {"H": [1.09, 1.1, 1.1], "N": [1.46]}, "height_over_the_clean_face's_outermost_heavy_atom_ang": 2.7, "binding_energy_eV": {"r²SCAN": 285.09, "RPBE": 285.07, "PBEsol": 285.04}, "shifts": [{"from": "free Ti(NMe2)4's C bonded to 3 H and N (the mean of 8 such atoms, at 290.83 eV in r²SCAN, which lie from 290.77 to 290.88)", "eV": {"r²SCAN": -0.72, "RPBE": -0.9, "PBEsol": -0.66}, "initial-state_part_in_r²SCAN_eV": 1.52, "final-state_part_in_r²SCAN_eV": -2.24}], "in_r²SCAN": {"bader_charge_without_and_with_the_hole_e": [0.36, -0.74], "species'_gain_of_bader_electrons_with_the_hole": 0.61, "range_of_the_like_atoms'_initial-state_shifts_from_this_one_eV": [0.0, 0.3], "correction_for_the_hole's_images_already_included_eV": -0.02}}, {"line": "N 1s", "atom": "N4", "which_is": "N in C6H18N3Ti, bonded to 2 C and Ti, and to Co of the surface", "atoms_like_it_with_itself": 1, "bond_lengths_ang": {"C": [1.46, 1.47], "Ti": [2.03], "surface Co": [2.1]}, "height_over_the_clean_face's_outermost_heavy_atom_ang": 2.4, "binding_energy_eV": {"r²SCAN": 398.27, "RPBE": 398.32, "PBEsol": 398.47}, "shifts": [{"from": "free Ti(NMe2)4's N bonded to 2 C and Ti", "eV": {"r²SCAN": 0.45, "RPBE": 0.34, "PBEsol": 0.57}, "initial-state_part_in_r²SCAN_eV": 2.58, "final-state_part_in_r²SCAN_eV": -2.13}], "in_r²SCAN": {"bader_charge_without_and_with_the_hole_e": [-1.21, -1.19], "species'_gain_of_bader_electrons_with_the_hole": 0.68, "correction_for_the_hole's_images_already_included_eV": -0.02}}, {"line": "N 1s", "atom": "N5", "which_is": "N in C6H18N3Ti, bonded to 2 C and Ti", "atoms_like_it_with_itself": 2, "bond_lengths_ang": {"C": [1.45, 1.45], "Ti": [1.93]}, "height_over_the_clean_face's_outermost_heavy_atom_ang": 3.5, "doubt": "With a hole in every cell the work function is under 2 eV, so the species probably draws too many electrons. In one such test, putting the holes twice as far apart cut those by 30%, and the line by 0.11 eV.", "binding_energy_eV": {"r²SCAN": 397.85, "RPBE": 397.84, "PBEsol": 398.0}, "shifts": [{"from": "free Ti(NMe2)4's N bonded to 2 C and Ti", "eV": {"r²SCAN": 0.03, "RPBE": -0.14, "PBEsol": 0.11}, "initial-state_part_in_r²SCAN_eV": 1.94, "final-state_part_in_r²SCAN_eV": -1.91}], "in_r²SCAN": {"bader_charge_without_and_with_the_hole_e": [-1.24, -1.18], "species'_gain_of_bader_electrons_with_the_hole": 0.75, "range_of_the_like_atoms'_initial-state_shifts_from_this_one_eV": [0.0, 0.07], "correction_for_the_hole's_images_already_included_eV": -0.06}}, {"line": "C 1s", "atom": "C6", "which_is": "C in C6H18N3Ti, bonded to 3 H and N", "atoms_like_it_with_itself": 6, "bond_lengths_ang": {"H": [1.09, 1.1, 1.1], "N": [1.45]}, "height_over_the_clean_face's_outermost_heavy_atom_ang": 4.8, "doubt": "With a hole in every cell the work function is under 2 eV, so the species probably draws too many electrons. In one such test, putting the holes twice as far apart cut those by 30%, and the line by 0.11 eV. The hole draws much of an electron from the slab, although it lies over 4 Å above the surface. That state may be weak in a spectrum, whose main line would then lie higher.", "binding_energy_eV": {"r²SCAN": 286.06, "RPBE": 286.0, "PBEsol": 285.97}, "shifts": [{"from": "free Ti(NMe2)4's C bonded to 3 H and N (the mean of 8 such atoms, at 290.83 eV in r²SCAN, which lie from 290.77 to 290.88)", "eV": {"r²SCAN": 0.25, "RPBE": 0.04, "PBEsol": 0.27}, "initial-state_part_in_r²SCAN_eV": 1.68, "final-state_part_in_r²SCAN_eV": -1.43}], "in_r²SCAN": {"bader_charge_without_and_with_the_hole_e": [0.38, -0.76], "species'_gain_of_bader_electrons_with_the_hole": 0.72, "range_of_the_like_atoms'_initial-state_shifts_from_this_one_eV": [-0.11, 0.29], "correction_for_the_hole's_images_already_included_eV": -0.13}}, {"line": "Co 2p3/2", "atom": "Co7", "which_is": "surface Co bonded to 9 Co, and to Ti of the species", "atoms_like_it_with_itself": 2, "bond_lengths_ang": {"Co": "2.41 to 2.54", "species Ti": [2.51]}, "height_over_the_clean_face's_outermost_heavy_atom_ang": 0.0, "doubt": "The atom has a moment, so its measured line is split by the hole's spin, and this is only about the mean of those parts.", "binding_energy_eV": {"r²SCAN": 778.4, "RPBE": 778.23, "PBEsol": 778.26}, "shifts": [{"from": "the substrate's own line", "eV": {"r²SCAN": -0.01, "RPBE": -0.06, "PBEsol": -0.09}, "initial-state_part_in_r²SCAN_eV": -0.14, "final-state_part_in_r²SCAN_eV": 0.13}], "in_r²SCAN": {"bader_charge_without_and_with_the_hole_e": [-0.37, -0.41], "moment_without_and_with_the_hole_muB": [1.62, 0.35], "range_of_the_like_atoms'_initial-state_shifts_from_this_one_eV": [0.0, 0.09], "correction_for_the_hole's_images_already_included_eV": 0.0}}, {"line": "Co 2p3/2", "atom": "Co8", "which_is": "surface Co bonded to 9 Co, and to N of the species", "atoms_like_it_with_itself": 3, "bond_lengths_ang": {"Co": "2.44 to 2.54", "species N": [2.01]}, "height_over_the_clean_face's_outermost_heavy_atom_ang": 0.1, "doubt": "The atom has a moment, so its measured line is split by the hole's spin, and this is only about the mean of those parts.", "binding_energy_eV": {"r²SCAN": 778.36, "RPBE": 778.2, "PBEsol": 778.26}, "shifts": [{"from": "the substrate's own line", "eV": {"r²SCAN": -0.05, "RPBE": -0.09, "PBEsol": -0.09}, "initial-state_part_in_r²SCAN_eV": -0.08, "final-state_part_in_r²SCAN_eV": 0.03}], "in_r²SCAN": {"bader_charge_without_and_with_the_hole_e": [0.17, 0.04], "moment_without_and_with_the_hole_muB": [1.83, 0.52], "range_of_the_like_atoms'_initial-state_shifts_from_this_one_eV": [-0.07, 0.0], "correction_for_the_hole's_images_already_included_eV": 0.0}}], "agreement_of_the_functionals": {"shifts_whose_sign_they_agree_on": 3, "shifts_whose_sign_they_disagree_on": 1, "other_shifts_within_0.1_eV_of_zero_in_one_or_more": 4, "their_mean_span": "0.23 eV, or 70% of the shifts' mean size"}, "clean_face's_top_atoms'_binding_energies_in_r²SCAN_eV": ["Co bonded to 9 Co, 0.0 Å deep: 778.28", "Co bonded to 12 Co, 1.9 Å deep: 778.47"], "structure": {"about": "In Å, with z along the outward normal. The atoms with lines are numbered, and the rest of the species and the slab's nearest atoms follow.", "cell_ang": [[9.853, 0.0, 0.0], [-4.927, 8.533, 0.0], [0.0, 0.0, 22.0]], "atoms": ["Ti1 0.00 0.00 0.00", "N2 -0.64 5.06 -0.67", "C3 -0.71 3.97 0.30", "N4 -0.58 -1.94 -0.04", "N5 -1.34 0.85 1.10", "C6 -1.06 1.47 2.38", "Co7 0.58 0.61 -2.36", "Co8 0.57 4.85 -2.25", "C -1.87 -2.31 0.55", "C 0.41 -2.92 0.41", "H -2.14 -3.34 0.26", "H -1.82 -2.26 1.65", "H -2.66 -1.65 0.20", "H 0.38 -3.04 1.50", "H 1.42 -2.63 0.11", "H 0.20 -3.91 -0.03", "C -0.62 6.29 0.12", "H 0.17 3.96 0.95", "H -1.60 4.08 0.94", "H -0.78 2.99 -0.18", "H -1.56 6.42 0.68", "H -0.48 7.21 -0.48", "H 0.21 6.27 0.85", "C -2.76 0.91 0.84", "H -3.02 0.42 -0.10", "H -3.12 1.95 0.76", "H -3.34 0.42 1.65", "H 0.00 1.63 2.52", "H -1.56 2.45 2.45", "H -1.45 0.86 3.21", "C 1.45 -0.53 2.34", "N 1.57 0.16 1.07", "C 2.80 0.92 1.00", "H 0.46 -0.99 2.45", "H 2.21 -1.32 2.45", "H 1.58 0.17 3.19", "H 2.89 1.42 0.03", "H 2.83 1.69 1.78", "H 3.68 0.28 1.13", "Co -0.65 7.08 -2.45", "Co -1.86 4.87 -2.27", "Co -0.64 -1.61 -2.11", "Co -0.65 2.68 -2.42", "Co 0.55 -0.84 -4.29", "Co -0.65 1.32 -4.34", "Co 1.81 1.31 -4.35", "Co 3.02 0.62 -2.42", "Co 1.81 2.72 -2.42", "Co 3.02 4.84 -2.44", "Co -1.87 0.58 -2.41", "Co -4.31 4.85 -2.43", "Co 1.81 -1.52 -2.43", "Co -0.64 5.57 -4.28", "Co 0.58 3.46 -4.31", "Co 1.83 7.00 -2.45", "Co 1.80 5.56 -4.33", "Co 0.60 9.15 -2.44", "Co 4.28 2.73 -2.42", "Co -3.11 2.73 -2.44", "Co 3.08 7.69 -4.30", "Co -1.89 7.71 -4.35", "Co -1.87 3.47 -4.32", "Co 3.05 3.43 -4.35"]}, "run_times": ["the ground state of a slab in VASP, in PBEsol and then RPBE and then r²SCAN (101 atoms): 12,562 s on 16 vCPUs (Intel Xeon).", "a core hole of a slab in VASP, in PBEsol and then RPBE and then r²SCAN, 8 runs (101 atoms): 4,264 to 8,915 s each on 16 vCPUs (AMD EPYC, Intel Xeon)."]}